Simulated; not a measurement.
{"series": "Guests in place of Al at the Σ3 (112)[1-10] symmetric tilt boundary of CoAl (CsCl type)", "what_changes": "the guest", "about": "These values are gathered from the members' own records, and the series may have further members that aren't given here. A pair of members is compared in the methods that have both. The methods disagree on it if two put it in opposite orders, each by more than any stated margin, and it's otherwise too close to tell if one is within that margin. Signs are counted likewise. A percentage is null where the mean size is within the margin. Agreement between methods doesn't show that they're right.", "quantities": [{"quantity": "segregation energy, in eV: the guest's lowest form at the boundary less its lowest in the bulk, so negative where it's bound", "methods_and_checks": ["A guest is kept to its named sort of site, in the bulk too, though it may prefer another. In our tests on 6 cases in conducting compounds, twice the area moved the lowest segregation energy by 0.03 eV on average (3% of the mean size, and at most 0.05 eV), and the change in the work of separation by 0.02 eV on average (2% of the mean size, and at most 0.03 eV). Harder searches on other potentials found a form over 0.05 eV lower, in the bulk or at the boundary, in 1 of 20 random cases, and on the faces in 1 of 20. The wider cells were of NiAl, RuAl and TiN, the searches were in those, ZrN and TaN, and neither had a silicide or an antisite. Too few measurements could be compared to pass or fail our segregation energies in conducting compounds. Against the only one, a loosely measured free energy in NiAl, r²SCAN bound the guest too strongly, by 438% of the measured size."], "members": [{"member": "Si in place of Al"}, {"member": "P in place of Al"}, {"member": "S in place of Al"}, {"member": "Cl in place of Al"}, {"member": "Mn in place of Al"}, {"member": "Co in place of Al"}, {"member": "Cu in place of Al"}, {"member": "Ru in place of Al"}]}, {"quantity": "change in the ideal work of separation, in eV for each guest, when the boundary is parted into two free faces, with the guest in its lowest form on or just under either face", "methods_and_checks": ["A guest is kept to its named sort of site, in the bulk too, though it may prefer another. In our tests on 6 cases in conducting compounds, twice the area moved the lowest segregation energy by 0.03 eV on average (3% of the mean size, and at most 0.05 eV), and the change in the work of separation by 0.02 eV on average (2% of the mean size, and at most 0.03 eV). Harder searches on other potentials found a form over 0.05 eV lower, in the bulk or at the boundary, in 1 of 20 random cases, and on the faces in 1 of 20. The wider cells were of NiAl, RuAl and TiN, the searches were in those, ZrN and TaN, and neither had a silicide or an antisite. Too few measurements could be compared to pass or fail our changes to cohesion in conducting compounds. r²SCAN had the right sign for 0 of 2 guests that mechanical tests find to strengthen NiAl's boundaries, or for 2 of 2 with the guest left where the cut finds it. No other compound was checked."], "members": [{"member": "Si in place of Al"}, {"member": "P in place of Al"}, {"member": "S in place of Al"}, {"member": "Cl in place of Al"}, {"member": "Mn in place of Al"}, {"member": "Co in place of Al"}, {"member": "Cu in place of Al"}, {"member": "Ru in place of Al"}]}]}